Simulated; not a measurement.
{"subject": "Diffusion of one Rh adatom on TiN(111), with a full layer of NH in the places of the next N", "series": ["Adatoms on TiN(111), with a full layer of NH in the places of the next N, in which the adatom changes"], "substrate": "The cell has Ti₄₈H₁₂N₄₈O₁₂ and one adatom, in 10.35 × 10.35 Å at 120°, and is 25.9 Å high. The slab was cut from the bulk crystal, with 7 atomic layers, of which 4 are Ti. The lowest 3 are held at the bulk's places. A held layer of O covers its back. Its lattice constants are r²SCAN+rVV10's. The full, ordered layer is an idealised ending. The clean slab was relaxed in each semilocal method, also from one random shake, which found nothing lower by over 0.02 eV.", "method": {"r²SCAN+rVV10": "Plane-wave PAW in the DFT code, with a cutoff of 570 eV (the middle of a smooth one), 3 × 3 k-points centred on Γ, Gaussian smearing of 0.15 eV extrapolated to zero, and a dipole correction. Spin is collinear, with a free moment. Each site and saddle is converged to 0.03 eV/Å on DFT's own forces, and each saddle's DFT curvature along its path is negative or nearly zero, unless a doubt says otherwise. Forces had an SCF tolerance of 1e-6 eV an atom, which is looser than the default. Each energy had the default, and the program's search for lower electronic states.", "rev-vdW-DF2": "Converged in the same way in the same cell, with a cutoff of 510 eV. r²SCAN+rVV10's points didn't give its barriers, so it had a search of its own, from those paths.", "RPBE": "Converged in the same way in the same cell, with a cutoff of 510 eV. r²SCAN+rVV10's points didn't give its barriers, so it had a search of its own, from those paths.", "search": "The learned potential PET-MAD-S v1.6.0, corrected to this case's 144 r²SCAN+rVV10 points, proposed the structures. From 6 unlike places it found 8 sites and traced 48 paths between sites. Exchange with the surface's atoms isn't covered. Every energy here is DFT's, but which sites a saddle joins, and the stability of each point in other directions, rest on that corrected potential. Two uncorrected potentials also relaxed starts on and between the surface's caps. DFT tried 1 proposal of theirs, which gave no site under the lowest until then.", "left_out": "The energies have no zero-point or thermal part, and no spin–orbit coupling. The cell is neutral, and the surface has no defects but those named."}, "known_errors": ["Against 87 measured barriers on flat faces, mostly of metals, r²SCAN+rVV10's median error is 26% (0.08 eV), more often too high than too low, which misses our mark of 20%. Between cases that share an adatom or a substrate and differ by over 0.1 eV, it has the right order in 169 of 186 pairs, with a mean error of 47% of the mean difference. The measurements have errors too, and those of different laboratories sometimes differ severalfold. Only 9 of them aren't on metals (Ge(001), Si(001), TiO2(110), graphene), and there the median error is 31% (0.09 eV), or 26% in PBEsol.", "Against 26 measured adsorption energies of metal atoms, nearly all on metals, r²SCAN+rVV10's median error is 26% (0.53 eV; always guessing the measured median gives 15%), and it binds too strongly in 21. That misses our mark of 10%.", "A harder search from other starts, begun on another potential, was made for 19 random cases of this sort (4 slower ones, on the less symmetric faces above all, had not ended, and may do worse). It changed 1 of 18 barriers by over 0.03 eV (+0.12 eV), and 3 more had a value in only one of the searches. Rearranged structures are only met by chance, and it met one over 0.1 eV below the usual search's lowest in 4 of those cases. In one its lowest site was 0.1 eV (3%) lower.", "Thicker or wider slabs of this sort weren't tried with an adatom."], "meanings": "An adsorption energy is from the clean slab and the free atom, and is negative where the atom binds. A barrier for hopping is the highest saddle on the lowest route that was found from the adatom's lowest site to a copy of it, less that site's energy. A structure counts as rearranged, and not as a site, if an atom of the slab has left its place, or if the adatom lies over 2 Å below where it would touch the slab from above (by covalent radii). Hydrogen isn't counted in that height, and at a site the hydrogens may have turned, and one may have left its atom, by up to 4.2 Å.", "doubts": ["Some of these results are doubtful; see the notes after them."], "energies_eV": {"adsorption energy": {"r²SCAN+rVV10": -2.888, "rev-vdW-DF2": -3.371, "RPBE": -2.199}, "adsorption energy in the rearranged structure": {"r²SCAN+rVV10": -3.803}}, "not_found": ["r²SCAN+rVV10 has no barrier for hopping in the easiest direction, as it didn't converge on a saddle at the top of the path.", "rev-vdW-DF2 has no barrier for hopping in the easiest direction, as it didn't converge on a saddle at the top of the path.", "RPBE has no barrier for hopping in the easiest direction, as it didn't converge on a saddle at the top of the path."], "agreement_between_methods": ["The adsorption energy spans 1.172 eV among these 3 methods, or 42% of their mean size.", "They agree on the sign of each energy that more than one of them gives."], "sites_and_saddles_in_r²SCAN+rVV10": {"lowest site": {"nearest_neighbours_A": "1 H at 1.57, 1 N at 1.97, 1 N at 2.08, 1 N at 2.14, 1 H at 2.45, 1 H at 2.49, 1 Ti at 2.52, 1 Ti at 2.67, 1 Ti at 2.80", "height_over_the_clean_slab's_outermost_atom_A": 0.0, "most_displaced_atom_of_the_slab": "H, by 1.71 Å, with its neighbours 1 Rh at 1.57 Å", "adatom's_Bader_charge_e": 0.39, "adatom's_Hirshfeld_moment_muB": 0.0, "change_in_the_work_function_eV": 0.59, "atoms_around_the_adatom_A": "Rh 0.00 0.00 0.00; H 1.29 -0.07 0.89; N 0.69 -1.56 -0.99; N 0.67 1.76 -0.90; N -1.92 0.10 -0.94; H 0.97 2.25 -0.06; H -2.48 0.11 -0.09; Ti 1.54 0.08 -1.98; Ti -1.02 -1.44 -2.01; Ti -1.03 1.63 -2.03; H 3.26 0.09 -0.01; N -0.17 0.10 -3.28; N 3.31 0.10 -1.02; H -1.90 -2.95 0.00; N -1.92 -2.92 -1.02; H -1.92 3.17 0.01; N -1.91 3.11 -1.00; Ti 1.52 -2.84 -2.02; Ti 1.57 3.10 -2.14"}, "other site 1": {"energy_over_the_lowest_site_eV": 0.032, "nearest_neighbours_A": "1 H at 1.60, 1 N at 2.03, 2 N at 2.06, 2 H at 2.47, 1 Ti at 2.59, 2 Ti at 2.64", "height_over_the_clean_slab's_outermost_atom_A": -0.03, "most_displaced_atom_of_the_slab": "H, by 3.12 Å, with its neighbours 1 Rh at 1.60 Å", "adatom's_Bader_charge_e": 0.42, "adatom's_Hirshfeld_moment_muB": 0.0, "change_in_the_work_function_eV": 0.63, "atoms_around_the_adatom_A": "Rh 0.00 0.00 0.00; H 1.23 0.00 1.02; N -1.77 0.00 -1.00; N 0.85 -1.65 -0.88; N 0.85 1.65 -0.88; H 1.17 2.17 -0.06; H 1.17 -2.17 -0.07; Ti 1.71 0.00 -1.95; Ti -0.89 -1.51 -1.98; Ti -0.89 1.51 -1.98; N 0.02 0.00 -3.25; H 3.45 0.00 0.04; H -1.74 -3.04 0.03; H -1.74 3.04 0.03; N 3.46 0.00 -0.97; N -1.74 -3.02 -0.99; N -1.74 3.02 -0.99; Ti -3.37 0.00 -1.97; Ti 1.74 -3.01 -2.12; Ti 1.74 3.02 -2.12"}, "rearranged structure": {"energy_over_the_lowest_site_eV": -0.916, "nearest_neighbours_A": "1 H at 1.55, 2 H at 1.57, 1 N at 2.11, 1 N at 2.12, 1 N at 2.21, 1 H at 2.42, 1 Ti at 2.70, 1 Ti at 2.80, 1 Ti at 2.82", "height_over_the_clean_slab's_outermost_atom_A": 0.19, "most_displaced_atom_of_the_slab": "H, by 3.88 Å, with its neighbours 1 Rh at 1.55 Å", "adatom's_Bader_charge_e": 0.49, "adatom's_Hirshfeld_moment_muB": 0.0, "change_in_the_work_function_eV": 1.69, "atoms_around_the_adatom_A": "Rh 0.00 0.00 0.00; H -0.61 1.04 0.98; H -0.62 -0.95 1.09; H 1.12 0.07 1.10; N -1.71 -0.08 -1.23; N 0.95 1.45 -1.22; N 0.96 -1.62 -1.16; H 1.22 -2.07 -0.28; Ti -0.78 1.39 -2.18; Ti -0.80 -1.56 -2.18; Ti 1.79 -0.05 -2.18; H -1.60 2.83 -0.21; H -1.64 -3.05 -0.19; N 0.07 -0.09 -3.48; H 3.50 -0.07 -0.19; N -1.68 2.92 -1.22; N -1.64 -3.09 -1.20; N 3.54 -0.09 -1.20; Ti -3.30 -0.08 -2.19; Ti 1.74 2.88 -2.13"}}, "in_the_other_searches": {"rev-vdW-DF2": {"lowest site": {"nearest_neighbours_A": "1 H at 1.59, 1 N at 1.96, 1 N at 2.07, 1 N at 2.14, 1 H at 2.48, 1 H at 2.49, 1 Ti at 2.54, 1 Ti at 2.67, 1 Ti at 2.80", "size_of_the_adatom's_moment_muB": 0.0}}, "RPBE": {"lowest site": {"nearest_neighbours_A": "1 H at 1.59, 1 N at 1.98, 1 N at 2.11, 1 N at 2.17, 1 H at 2.47, 1 H at 2.50, 1 Ti at 2.58, 1 Ti at 2.73, 1 Ti at 2.87", "size_of_the_adatom's_moment_muB": 0.0}}}, "clean_surface": {"work_function_eV": {"r²SCAN+rVV10": 2.51, "rev-vdW-DF2": 2.86, "RPBE": 2.53}, "top_layer's_d_band_centre_from_the_Fermi_level_eV": {"r²SCAN+rVV10": {"Ti": 1.07}}}, "free_atom": {"moment_muB": {"r²SCAN+rVV10": 3.0, "rev-vdW-DF2": 3.0, "RPBE": 3.0}}, "notes_on_the_results": {"doubts": ["r²SCAN+rVV10 converged on a lower minimum than the one given, which the search's last paths don't include, so it may have missed a lower site.", "RPBE converged on a lower minimum than the one given, which the search's last paths don't include, so it may have missed a lower site.", "The search met a structure in which the atom has gone beneath the surface, or displaced or reacted with its atoms, and which is 0.92 eV lower in r²SCAN+rVV10, 0.47 eV lower in rev-vdW-DF2 and 0.71 eV lower in RPBE. So any barriers are those of a metastable adatom, and the barrier to that structure, which wasn't calculated, may be lower.", "In r²SCAN+rVV10, rev-vdW-DF2 and RPBE a path between sites that is lower than the hop leads down into a rearranged structure, on the corrected potential. It wasn't counted as a hop, so the atom may well sink or react before it hops, and no rates are given.", "At the lowest site one N–H bond has gone from 1.01 to 2.47 Å, with that H 1.57 Å from the adatom. So the adsorption energy includes a partial or whole reaction with the surface, and a hop may break and remake such bonds."]}, "run_times": ["r²SCAN+rVV10 relaxation of a clean slab (120 atoms): 717 s on 16 vCPUs (AMD EPYC).", "search for sites and paths on the learned potential PET-MAD-S v1.6.0 (121 atoms): 283 s on 8 vCPUs (AMD EPYC).", "r²SCAN+rVV10 single points that steer the search in the DFT code, 40 runs (121 atoms): 173 to 1,119 s each on 16 vCPUs (AMD EPYC, AMD EPYC 9755, Intel Xeon, Intel Xeon 6975P-C).", "search for sites and paths on the learned potential PET-MAD-S v1.6.0, corrected to the DFT points so far, 2 runs (121 atoms): 527 to 5,810 s each on 8 vCPUs (AMD EPYC).", "r²SCAN+rVV10 points that settle a minimum, and its search for lower states, in the DFT code, 6 runs (121 atoms): 1,056 to 3,352 s each on 16 vCPUs (AMD EPYC, AMD EPYC 9755, Intel Xeon, Intel Xeon 6975P-C).", "r²SCAN+rVV10 points that settle a saddle, and its search for lower states, in the DFT code, 8 runs (121 atoms): 1,181 to 3,839 s each on 16 vCPUs (AMD EPYC, Intel Xeon).", "search for sites and paths on the learned potential PET-MAD-S v1.6.0, corrected to the DFT points so far, 30 runs (121 atoms): 2,734 to 8,631 s each on 16 vCPUs (AMD EPYC, Intel Xeon).", "search for sites between the caps, on the learned potential PET-MAD-S v1.6.0 (121 atoms): 121 s on 16 vCPUs (AMD EPYC).", "search for sites between the caps, on the learned potential PET-OMAD-S v1.0.0 (121 atoms): 119 s on 16 vCPUs (AMD EPYC).", "r²SCAN+rVV10 single point of a clean slab, with the search for lower states, in the DFT code (120 atoms): 526 s on 16 vCPUs (AMD EPYC).", "r²SCAN+rVV10 states of a free atom in the DFT code (1 atoms): 56 s on 8 vCPUs (AMD EPYC).", "rev-vdW-DF2 relaxation of a clean slab, 2 runs (120 atoms): 29 to 290 s each on 16 vCPUs (AMD EPYC).", "rev-vdW-DF2 single point of a clean slab, with the search for lower states, in the DFT code (120 atoms): 359 s on 16 vCPUs (AMD EPYC).", "rev-vdW-DF2 states of a free atom in the DFT code (1 atoms): 38 s on 8 vCPUs (AMD EPYC).", "rev-vdW-DF2 points that settle a minimum, and its search for lower states, in the DFT code, 4 runs (121 atoms): 762 to 1,216 s each on 16 vCPUs (AMD EPYC 9755, Intel Xeon 6975P-C).", "rev-vdW-DF2 single points that steer the search in the DFT code, 14 runs (121 atoms): 105 to 662 s each on 16 vCPUs (AMD EPYC 9755, Intel Xeon 6975P-C, Intel Xeon Platinum 8259CL).", "rev-vdW-DF2 points that settle a saddle, and its search for lower states, in the DFT code, 2 runs (121 atoms): 839 to 845 s each on 16 vCPUs (AMD EPYC 9755).", "rev-vdW-DF2 single points that steer the search in the DFT code, 8 runs (121 atoms): 14 to 42 s each on one H100.", "rev-vdW-DF2 points that settle a saddle, and its search for lower states, in the DFT code, 7 runs (121 atoms): 48 to 150 s each on one H100.", "rev-vdW-DF2 points that settle a minimum, and its search for lower states, in the DFT code, 3 runs (121 atoms): 43 to 60 s each on one H100.", "RPBE relaxation of a clean slab, 2 runs (120 atoms): 26 to 281 s each on 16 vCPUs (AMD EPYC).", "RPBE single point of a clean slab, with the search for lower states, in the DFT code (120 atoms): 257 s on 16 vCPUs (AMD EPYC).", "RPBE states of a free atom in the DFT code (1 atoms): 24 s on 8 vCPUs (AMD EPYC).", "RPBE points that settle a minimum, and its search for lower states, in the DFT code, 2 runs (121 atoms): 693 to 1,060 s each on 16 vCPUs (AMD EPYC 9755, Intel Xeon 6975P-C).", "RPBE single points that steer the search in the DFT code, 20 runs (121 atoms): 240 to 627 s each on 16 vCPUs (AMD EPYC 9755, Intel Xeon 6975P-C, Intel Xeon Platinum 8124M, Intel Xeon Platinum 8375C, Intel Xeon Platinum 8488C).", "RPBE points that settle a saddle, and its search for lower states, in the DFT code (121 atoms): 3,574 s on 16 vCPUs (Intel Xeon 6975P-C).", "RPBE single points that steer the search in the DFT code, 5 runs (121 atoms): 12 to 36 s each on one H100.", "RPBE points that settle a minimum, and its search for lower states, in the DFT code, 7 runs (121 atoms): 45 to 128 s each on one H100.", "RPBE points that settle a saddle, and its search for lower states, in the DFT code, 9 runs (121 atoms): 55 to 122 s each on one H100."]}